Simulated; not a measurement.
{"formula": "C16H8F4N2", "space_group": "C2/c", "property": "orbital make-up of the electronic states", "method": {"name": "r²SCAN+rVV10, with Löwdin's projections of the states", "program": "our DFT code", "known_error": "In our tests on 61 crystals, our DFT code and VASP agreed within 0.05 eV on a centre and 1 point on a share nine times in ten, but another choice of orbitals often changes a share by 10 to 60% of itself, and typically moves a centre by 0.1 eV, or by 0.3 for an early metal's d and 0.7 for a metal's p."}, "notes": ["Our DFT code projects the states on free atoms' orbitals, made orthogonal by Löwdin's method, and our own script averages over energy, so counts and shares are approximate.", "A shell's centre is the mean energy of the middle 80% of its filled states, over all its element's atoms, and its marks are the means around their 10% and 90% points. Its count includes its share of the bonds, so a formally empty shell has one too.", "What a shell has below the lowest energy that is counted, as in the 2s bands of N, O and F, is left out, so its count can be short.", "Energies are from the valence-band top, and states are counted down to −12 eV. A shell may have gaps between its marks, so its centre is a mean and needn't be a level. Weight in a distant band can pull a mark far out, and the centre too.", "The shares of the highest filled and the lowest empty state are means over any states that are degenerate with them. Those within 0.3 eV can differ, since a flatter band nearby can outweigh that state.", "The rest of the states lies in shells that aren't named, such as most elements' outer s, or in no orbital, as between the atoms.", "The remaining notes are on the crystal's structure and ground state.", "In a crystal of molecules, the gap in r²SCAN+rVV10 was typically 35 to 45% narrower than by G₀W₀ in our tests."], "values": {"filled_shells": {"C 2p": {"electrons_per_atom": 2.7, "centre_eV": -4.97, "lower_mark_eV": -9.9, "upper_mark_eV": -0.6}, "H 1s": {"electrons_per_atom": 0.7, "centre_eV": -5.52, "lower_mark_eV": -9.8, "upper_mark_eV": -2.6}, "N 2p": {"electrons_per_atom": 3.6, "centre_eV": -2.94, "lower_mark_eV": -9.0, "upper_mark_eV": -0.1}, "F 2p": {"electrons_per_atom": 5.2, "centre_eV": -6.09, "lower_mark_eV": -9.4, "upper_mark_eV": -3.3}}, "shares_within_0.3_eV_of_the_valence_band_top_percent": {"C 2p": 40, "N 2p": 40, "F 2p": 7, "H 1s": 3, "the rest": 11}, "shares_within_0.3_eV_of_the_conduction_band_bottom_percent": {"C 2p": 78, "N 2p": 16, "F 2p": 2, "the rest": 4}, "shares_of_the_highest_filled_state_percent": {"N 2p": 59, "C 2p": 20, "H 1s": 3, "F 2p": 1, "the rest": 17}, "shares_of_the_lowest_empty_state_percent": {"C 2p": 76, "N 2p": 18, "F 2p": 2, "the rest": 4}}, "structure": {"cell": {"a": 16.262, "b": 5.816, "c": 12.192, "beta": 98.57}, "sites": [["C", "8f", 0.001, 0.1832, 0.0703], ["C", "8f", 0.0523, 0.1812, 0.5293], ["C", "8f", 0.055, 0.0017, 0.1035], ["C", "8f", 0.1094, 0.001, 0.7115], ["C", "8f", 0.113, 0.1945, 0.7799], ["C", "8f", 0.1578, 0.1889, 0.2498], ["C", "8f", 0.163, 0.1888, 0.8825], ["C", "8f", 0.2054, 0.1783, 0.3542], ["H", "8f", 0.0765, 0.3462, 0.7545], ["H", "8f", 0.1589, 0.3416, 0.1992], ["H", "8f", 0.1674, 0.337, 0.9372], ["H", "8f", 0.2424, 0.3248, 0.3874], ["N", "8f", 0.2084, 0.0058, 0.9204], ["F", "8f", 0.0038, 0.3627, 0.3622], ["F", "8f", 0.1049, 0.3577, 0.5508]], "relaxed_in": "r²SCAN+rVV10", "starting_structure": "a measured one from the Crystallography Open Database"}, "ground_state": {"method": "r²SCAN+rVV10", "program": "our DFT code", "energy_above_hull_meV_per_atom": 355, "magnetic_order": "none"}, "notes_on_the_results": {"notes": ["The remaining notes are on the crystal's structure and ground state.", "Its volume ends 8% smaller than in the measured structure from which it began. The calculation leaves out thermal and zero-point expansion."]}, "run_times": {"this_property": ["Our DFT code, r²SCAN+rVV10 single point with density of states (60 atoms, 75 k-points, 500-point k-mesh for the density of states): 4.6 min on 16 vCPUs (Intel Xeon)."]}}